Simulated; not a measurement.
{"formula": "Pt2TeS6", "space_group": "P-31m", "property": "one free layer's structure and bands, and the energy to peel it off the crystal", "method": {"name": "r²SCAN+rVV10, with HSE06 for the gap that is marked so", "program": "dft", "known_error": "In our tests its exfoliation energies lay within the wide scatter of measurements for three crystals and 35% under the one measurement for a fourth, the gaps of 11 monolayers were on average a fifth narrower than tunnelling spectra give on a substrate (which itself narrows them), and the ionisation energies of three dichalcogenides were within 0.15 eV of the usual values on a substrate, so that with the narrow gaps their affinities came out 0.4 to 0.6 eV too large, while wide-gap BN's ionisation energy was 1.5 eV too small. Those tests were all without HSE06."}, "notes": ["The layer's other figures leave out spin–orbit coupling.", "The shortest contact between the crystal's layers is S–S.", "The layer was relaxed with about 14 Å of vacuum between its images, keeping its symmetry, and wasn't tested for distortions or unstable vibrations. Its cell is converged to about 0.3% by its stress, with any steps made between relaxations in fixed cells.", "The space group and the ground state are the bulk crystal's, as are the sizes of the errors in the later notes, though their warnings about the method hold for the layer too."], "caution": "Some of these results are doubtful; see the notes after them.", "structure": {"free_layer": {"layer_group_in_its_standard_setting": "p-31m", "cell": {"a": 6.19, "b": 6.19, "gamma": 120.0}, "columns": ["element", "x", "y", "height_Å"], "atoms": [["Pt", 0.3333, 0.6667, 0.0], ["Pt", 0.6667, 0.3333, 0.0], ["Te", 0.0, 0.0, 0.0], ["S", 0.0, 0.3634, -1.372], ["S", 0.3634, 0.0, -1.372], ["S", 0.6366, 0.6366, -1.372], ["S", 0.0, 0.6366, 1.372], ["S", 0.3634, 0.3634, 1.372], ["S", 0.6366, 0.0, 1.372]], "relaxed_in": "r²SCAN+rVV10"}, "bulk_crystal": {"cell": {"a": 6.214, "c": 5.688}, "sites": [["Pt", "2c", "1/3", "2/3", 0], ["Te", "1a", 0, 0, 0], ["S", "6k", 0.362, 0, 0.2398]], "relaxed_in": "r²SCAN+rVV10", "starting_structure": "a calculated one from the Alexandria database"}}, "values": {"exfoliation_energy_meV_per_Å2": 18.3, "exfoliation_energy_meV_per_atom": 68, "exfoliation_energy_from_a_better_stacking_meV_per_Å2": 20.2, "layer_band_gap_eV": 0.78, "layer_gap_is_direct": null, "layer_least_direct_gap_eV": 0.84, "layer_least_direct_gap_at": "Γ", "layer_band_gap_hse06_eV": 1.27, "layer_band_gap_with_spin_orbit_eV": 0.74, "layer_ionisation_energy_eV": 5.47, "layer_electron_affinity_eV": 4.7, "layer_magnetic_order": "none", "layer_thickness_between_outermost_nuclei_Å": 2.74, "layer_strain_when_freed_percent": -0.4, "layer_spacing_in_the_crystal_Å": 5.69, "shortest_contact_between_layers_Å": 3.42}, "ground_state": {"method": "r²SCAN+rVV10", "program": "dft", "energy_above_hull_meV_per_atom": 97, "magnetic_order": "none"}, "notes_on_the_results": {"notes": ["By an estimate from runs of rigid layers, the crystal would gain 1.9 meV/Å² by sliding its layers to another stacking.", "The layer's gap comes out indirect, with its valence top at Γ and its conduction bottom at a point 0.5 of the way from Γ to K, but by under 0.1 eV, too little for the method to settle.", "In HSE06, by the DFT code, at the same positions and without spin–orbit coupling, the layer's gap is 1.27 eV, direct or nearly so. The crystal's gap in HSE06 is 0.28 eV.", "In the DFT code's r²SCAN+rVV10, the layer's gap is 0.74 eV with spin–orbit coupling and 0.78 eV without.", "The remaining notes are on the crystal's structure and ground state.", "The ground state's bands, in r²SCAN+rVV10, touch or overlap only slightly, and that functional can close a real gap."]}, "run_times": {"this_property": ["r²SCAN+rVV10 single point, 6 runs (9 atoms, 972 k-points): 8 to 30 s each on 16 vCPUs (AMD EPYC), summing to 1.7 min.", "r²SCAN+rVV10 single point, 3 runs (9 atoms, cell with vacuum): from 9 s (32 k-points) to 14 s (81 k-points) on 4 vCPUs (AMD EPYC), summing to 33 s.", "r²SCAN+rVV10 relaxation in a fixed cell, 3 runs (9 atoms, 81 k-points, cell with vacuum, 4 steps): 8 to 10 s each on 16 vCPUs (AMD EPYC), summing to 28 s.", "r²SCAN+rVV10 single point with band energies, 6 runs (9 atoms, 25 k-points, cell with vacuum): from 9 s (bands at 58 k-points) to 11 s (bands at 47 k-points) on 16 vCPUs (AMD EPYC), summing to 59 s.", "HSE06 single point with band energies (9 atoms, 48 k-points, bands at 4 k-points): 30 s on 32 vCPUs (AMD EPYC).", "HSE06 single point with band energies (9 atoms, 96 k-points, bands at 3 k-points): 26 s on 16 vCPUs (AMD EPYC).", "HSE06 single point (9 atoms, 48 k-points): 14 s on 32 vCPUs (AMD EPYC).", "HSE06 single point (9 atoms, 96 k-points): 15 s on 16 vCPUs (AMD EPYC).", "r²SCAN+rVV10+SOC single point with band energies (9 atoms, 32 k-points, bands at 12 k-points, cell with vacuum): 8 s on 16 vCPUs (AMD EPYC).", "Together these used 90 vCPU-minutes."]}}